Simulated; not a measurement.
{"formula": "Zr6CoGe2", "space_group": "P-62m", "property": "magnetic ground state among collinear orders", "method": {"name": "r²SCAN", "program": "dft", "known_error": "On metals of V to Ni other than oxides and halides in our tests, it told rightly whether a magnet has a net moment or is an antiferromagnet in 82 of 96, made strong magnets' net moments 14% too large on average, and gave moments to 13 of 22 that have no magnetic order. Its competing phases and elements may have used any of our builds. Put on one zero, their energies agreed within 0.13 meV per atom in nine of ten, but about one magnetic run in fifty ended in another state."}, "notes": ["The moments are spins alone, and a site's is that within a sphere whose radius is about 0.4 of its atom's shortest bond.", "A label such as Zr1 counts that element's sites, in the structure's order.", "Moments that are too large can reverse the polarisation's sign, as they do in iron.", "r²SCAN puts the magnetic metals Cr, Fe and Co too low in energy beside many of their compounds, so one that has been made can seem unstable, most of all where that element is among its competing phases.", "In our tests r²SCAN made most magnetic metals' net moments too large, a few by over half. A weak moment can be several times too large, and even a large one may not be real."], "caution": "Some of these results are doubtful; see the notes after them.", "structure": {"cell": {"a": 7.562, "c": 3.558}, "sites": [["Zr", "3f", 0.4113, 0, 0], ["Zr", "3g", 0.753, 0, 0.5], ["Co", "1a", 0, 0, 0], ["Ge", "2d", "1/3", "2/3", 0.5]], "relaxed_in": "r²SCAN", "starting_structure": "a calculated one from the Alexandria database"}, "values": {"magnetic_order": "ferromagnetic", "kind_of_order_is_decided_in_this_method": true, "net_moment_μB_per_formula_unit": 0.94, "magnetisation_T": 0.062, "site_moments_μB": {"Zr1": 0.07, "Zr2": 0.03, "Co": 0.24}, "spin_polarisation_at_fermi_level_percent": -12, "list_of_orders": [{"order": "parallel spins", "energy_meV_per_magnetic_atom": 0}, {"order": "no moments", "energy_meV_per_magnetic_atom": 9.6}]}, "ground_state": {"method": "r²SCAN", "program": "dft", "energy_above_hull_meV_per_atom": 47}, "notes_on_the_results": {"notes": ["By their coarse meshes of k-points, the list's energies can be several meV off.", "The polarisation is averaged over about 0.1 eV, and is negative since it favours the minority spin.", "DFT often gives a metal weak moments that the real one lacks, so this one's may not be real.", "This is the lowest state found from seven collinear starts. The list's distances and energies, per Co, are from rougher runs with fewer k-points, on the structure relaxed from parallel spins. With the full k-points, and relaxed only where that promised a gain, the best other state lies 6.5 meV per Co higher. Most of the moment lies outside the spheres of the atoms that count as magnetic, so these energies aren't couplings between those atoms' spins."]}}